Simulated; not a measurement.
{"material": "amorphous SiO₂/largely crystalline HfO₂ with an oxide layer of 50% Pr and 50% W", "family": "dipole layers between amorphous silica and largely crystalline hafnia", "design": {"dopant": "Pr", "codopant": "W", "share": 50}, "added_cations_1e14_per_cm2": {"Pr": 3.63, "W": 3.63}, "method": "Learned potentials made this structure. NEP89 quenched the two films, and PET-MAD relaxed them, and then, with every mass set to 25 u, melted the middle of the stack at 5000 K, held it at 3200 K for 4.5 ps, cooled it to 1400 K in 9 ps and then to 100 K, and relaxed it. r²SCAN in our DFT code at 500 eV (PAW, Γ point, dipole correction) then relaxed it for up to 12 steps, towards 0.12 eV/Å. Atoms tagged 0 stayed where the potentials put them, and those tagged 2 moved as one body. The undoped stacks' and crystalline oxides' values were calculated beforehand in our DFT code, with the same PAW files. A threshold shift is the vacuum step of a blank, which is the same stack with a layer of HfO₂, less this stack's. The learned potential is poor for open 4f shells, so it melted La in place of Pr, and only the DFT relaxation tells the two apart. There Pr is trivalent, with its 4f electrons held in the core, so their levels are left out of the gap.", "check_against_measurements": "This method missed its check: for six elements, differences between mean shifts were 0.32 V off, where 0.25 was allowed and predicting no change gives 0.44. That supports a large change's direction, and not its size. The other quantities are unchecked. No measured shift was compared for Pr. No measured shift was compared for W.", "limits": "There is no silicon channel, gate metal or fixed charge, and the layer was put at the interface by hand. The potentials have no explicit long-range electrostatics. PET-MAD's energies favour large dipoles more than r²SCAN's do, so it probably exaggerates differences between layers. The slab's free faces can set its gap. The melt's height is fixed by an assumed volume for each oxide, which the added thickness mostly repeats.", "note": "This is one small glass. Its step scatters from glass to glass by 0.6 to 1.2 V, depending on the layer, so only the mean of many is a prediction. A state's shares are as our DFT code divides it among the atoms, and another division would give other shares.", "caution": "Some of these results are doubtful; see the notes after them.", "zero_of_the_shifts": "The blank only adds HfO₂ to HfO₂, which should shift nothing, yet its vacuum step lies 0.26 ± 0.05 V from that of the stack with no layer, for an unknown cause. So the zero of these shifts is unsure by about that much, and those from the blank were mostly more negative than the measured ones.", "threshold_shift_of_all_cells_V": {"mean": -0.408, "standard_error": 0.081, "cells": 127, "mean_from_the_stack_with_no_layer": -0.145}, "r2SCAN": {"vacuum_step_hafnia_less_silica_eV": -1.868, "slab_gap_eV": 3.412, "highest_filled_state_shares": {"O": 0.94, "Si": 0.02, "Hf": 0.0, "Pr": 0.04, "W": 0.0}, "lowest_empty_state_shares": {"O": 0.41, "Si": 0.0, "Hf": 0.03, "Pr": 0.05, "W": 0.51}, "threshold_shift_V": 0.516, "largest_force_left_eV_per_angstrom": 0.494, "dopants": {"Pr": {"effective_coordination_number": 5.01, "oxygen_bond_angstrom": 2.397, "share_of_its_oxygens_on_Si": 0.35, "share_of_its_oxygens_on_Hf": 0.15}, "W": {"effective_coordination_number": 3.94, "oxygen_bond_angstrom": 1.789, "share_of_its_oxygens_on_Si": 0.0, "share_of_its_oxygens_on_Hf": 0.38}}, "Si_O_Si_bridges": 47, "oxygens_on_one_Si": 3, "O_O_bonds": 0}, "structure_from_the_learned_potentials": {"cell_angstrom": [10.5, 10.5, 30.0], "elements": "O O O O Si O O Si O Si O Si O O O O O Si Si O O Si Si Si O Si O O O Si O O O Si Si O O O Si O Si O O Si O Si O O Si O O O O O Si O O O O O O Si O Si Si O O O Si O O Si O O Hf O O O O O Hf O Hf Hf O O O Hf Hf O Hf Hf O O Hf Hf O O O O O O O O O Hf O O Hf Hf O O O O O O O Hf O O O Hf Hf Hf O Hf Hf O O O Hf O O O Hf O O O Hf O Hf O Hf O Pr O O O O O W Pr O O O O Pr O O O O O O W O W O Pr O W", "tags": "11101010110011101010101001111111010100000111000000000001100111001111000111221212221211212222211111112212122121221211212111211122221221122111212211111111111111111111111111", "positions_angstrom": [[2.285, 5.79, 11.49], [7.683, 8.401, 9.627], [9.645, 2.761, 11.914], [5.884, 2.443, 5.541], [9.902, 1.574, 10.797], [0.564, 1.267, 5.456], [7.057, 2.108, 12.092], [8.22, 1.629, 8.341], [8.635, 6.088, 9.599], [3.57, 5.225, 10.506], [4.979, 0.571, 7.307], [3.121, 4.092, 7.724], [5.297, 8.311, 10.862], [0.922, 9.539, 9.785], [0.71, 8.084, 11.961], [8.508, 2.124, 5.302], [10.146, 0.187, 11.597], [9.2, 8.319, 5.918], [1.584, 8.264, 9.022], [8.0, 7.351, 5.312], [6.905, 10.007, 11.796], [5.835, 0.018, 8.56], [6.861, 8.489, 11.049], [1.862, 1.843, 8.818], [3.276, 1.653, 5.672], [4.547, 7.732, 9.262], [8.547, 1.758, 9.91], [2.888, 4.863, 9.11], [10.112, 5.785, 11.752], [0.909, 6.667, 11.191], [7.765, 4.643, 11.632], [0.8, 6.939, 9.609], [7.012, 6.582, 7.589], [8.532, 5.998, 11.214], [3.934, 6.487, 6.211], [3.047, 8.236, 9.672], [9.583, 1.3, 7.538], [5.411, 6.386, 5.517], [4.66, 1.943, 6.491], [0.157, 7.94, 5.269], [6.974, 6.236, 5.988], [2.212, 10.132, 12.208], [3.088, 1.828, 9.909], [8.126, 3.269, 12.416], [1.915, 0.639, 7.727], [9.534, 1.0, 5.935], [1.792, 3.168, 7.856], [2.84, 7.321, 5.352], [8.152, 7.243, 8.55], [7.395, 0.229, 8.153], [2.162, 9.77, 5.466], [4.149, 7.168, 7.653], [7.429, 4.682, 5.67], [3.195, 5.057, 6.436], [1.643, 8.293, 5.849], [5.754, 0.955, 9.887], [4.738, 6.207, 10.034], [9.048, 9.944, 5.667], [7.467, 2.858, 7.583], [7.716, 7.286, 11.892], [4.139, 3.871, 11.227], [6.162, 0.938, 11.439], [4.41, 3.12, 7.58], [1.981, 0.748, 6.081], [3.49, 2.36, 11.406], [0.594, 1.931, 9.812], [5.388, 9.002, 8.58], [9.284, 0.892, 19.165], [7.337, 3.072, 5.975], [9.196, 7.953, 7.521], [1.437, 8.235, 7.446], [0.928, 9.642, 11.423], [7.518, 3.402, 21.027], [0.055, 9.802, 16.161], [2.197, 0.51, 24.303], [0.444, 6.908, 24.727], [3.405, 5.979, 17.608], [2.2, 9.756, 22.719], [2.141, 3.396, 19.169], [5.698, 9.764, 22.715], [9.196, 0.511, 24.301], [5.697, 7.237, 22.916], [9.212, 10.02, 20.631], [5.697, 0.514, 24.299], [7.514, 5.896, 20.86], [6.963, 8.807, 16.749], [5.697, 1.987, 22.909], [7.524, 2.054, 19.243], [7.448, 8.35, 23.199], [7.448, 4.468, 24.672], [5.697, 5.763, 24.304], [0.449, 3.096, 23.201], [3.948, 4.467, 24.676], [3.94, 0.699, 20.862], [7.457, 7.364, 19.485], [0.486, 2.004, 19.386], [5.825, 6.174, 19.007], [3.755, 5.896, 20.39], [4.652, 1.303, 12.087], [5.322, 0.3, 15.649], [0.447, 4.466, 24.672], [9.198, 7.232, 22.906], [0.465, 1.918, 17.259], [7.45, 6.91, 24.726], [7.304, 0.621, 20.657], [7.448, 3.1, 23.198], [2.197, 7.229, 22.913], [7.932, 4.965, 16.764], [3.946, 8.348, 23.203], [9.174, 4.678, 20.516], [7.448, 9.718, 24.674], [0.446, 9.716, 24.67], [5.726, 3.202, 19.233], [2.197, 1.979, 22.911], [2.216, 0.824, 19.023], [3.992, 8.595, 20.954], [3.945, 6.909, 24.731], [5.713, 4.729, 20.535], [9.198, 1.982, 22.911], [7.465, 8.613, 21.105], [3.94, 3.402, 21.045], [2.193, 4.675, 20.673], [3.947, 3.1, 23.201], [4.103, 7.45, 19.034], [5.238, 5.028, 15.642], [2.222, 9.93, 20.567], [2.197, 5.76, 24.304], [5.697, 4.515, 22.717], [3.947, 1.659, 24.727], [3.949, 9.718, 24.676], [3.851, 2.144, 19.302], [7.446, 1.661, 24.724], [9.195, 9.76, 22.716], [0.424, 8.622, 21.039], [5.592, 10.027, 20.648], [9.198, 4.509, 22.715], [0.447, 1.657, 24.73], [0.358, 3.364, 21.049], [0.321, 7.475, 19.226], [9.034, 6.137, 18.766], [9.197, 5.762, 24.298], [9.053, 7.026, 15.46], [0.448, 8.346, 23.198], [2.2, 4.508, 22.72], [3.905, 9.917, 13.691], [10.345, 4.506, 15.824], [9.163, 3.372, 18.961], [0.528, 0.608, 20.895], [9.146, 8.633, 19.132], [0.539, 5.861, 20.411], [5.639, 9.96, 17.145], [0.84, 3.784, 13.547], [5.161, 8.148, 14.15], [2.513, 4.459, 15.194], [8.325, 3.589, 13.955], [3.909, 3.033, 17.273], [8.555, 2.758, 16.091], [0.01, 1.735, 14.597], [7.264, 1.422, 17.368], [2.286, 2.535, 12.453], [2.185, 8.343, 19.139], [5.851, 8.675, 19.138], [2.547, 0.471, 15.406], [3.737, 4.616, 16.47], [5.217, 0.57, 18.689], [9.542, 5.865, 16.674], [0.561, 6.69, 17.392], [6.601, 6.97, 15.063], [4.259, 8.809, 17.223], [0.867, 0.787, 15.884]]}, "structure_after_r2SCAN": {"cell_angstrom": [10.5, 10.5, 30.0], "elements": "O O O O Si O O Si O Si O Si O O O O O Si Si O O Si Si Si O Si O O O Si O O O Si Si O O O Si O Si O O Si O Si O O Si O O O O O Si O O O O O O Si O Si Si O O O Si O O Si O O Hf O O O O O Hf O Hf Hf O O O Hf Hf O Hf Hf O O Hf Hf O O O O O O O O O Hf O O Hf Hf O O O O O O O Hf O O O Hf Hf Hf O Hf Hf O O O Hf O O O Hf O O O Hf O Hf O Hf O Pr O O O O O W Pr O O O O Pr O O O O O O W O W O Pr O W", "tags": "11101010110011101010101001111111010100000111000000000001100111001111000111221212221211212222211111112212122121221211212111211122221221122111212211111111111111111111111111", "positions_angstrom": [[2.267, 5.752, 11.499], [7.642, 8.371, 9.646], [9.635, 2.815, 11.876], [5.884, 2.443, 5.541], [9.917, 1.589, 10.802], [0.564, 1.267, 5.456], [7.085, 2.116, 12.099], [8.22, 1.629, 8.341], [8.676, 6.087, 9.563], [3.59, 5.21, 10.511], [4.979, 0.571, 7.307], [3.121, 4.092, 7.724], [5.248, 8.375, 10.944], [0.791, 9.488, 9.736], [0.654, 8.063, 11.917], [8.508, 2.124, 5.302], [10.173, 0.214, 11.618], [9.2, 8.319, 5.918], [1.542, 8.253, 9.012], [8.0, 7.351, 5.312], [6.897, 10.004, 11.821], [5.835, 0.018, 8.56], [6.834, 8.486, 11.071], [1.862, 1.843, 8.818], [3.276, 1.653, 5.672], [4.491, 7.744, 9.24], [8.56, 1.73, 9.91], [2.917, 4.871, 9.109], [10.11, 5.75, 11.709], [0.9, 6.654, 11.16], [7.718, 4.647, 11.549], [0.828, 6.881, 9.575], [7.012, 6.582, 7.589], [8.54, 5.976, 11.164], [3.934, 6.487, 6.211], [3.011, 8.272, 9.662], [9.583, 1.3, 7.538], [5.411, 6.386, 5.517], [4.66, 1.943, 6.491], [0.157, 7.94, 5.269], [6.974, 6.236, 5.988], [2.279, 10.046, 12.017], [3.139, 1.81, 9.841], [8.127, 3.308, 12.392], [1.915, 0.639, 7.727], [9.534, 1.0, 5.935], [1.792, 3.168, 7.856], [2.84, 7.321, 5.352], [8.152, 7.243, 8.55], [7.395, 0.229, 8.153], [2.162, 9.77, 5.466], [4.149, 7.168, 7.653], [7.429, 4.682, 5.67], [3.195, 5.057, 6.436], [1.643, 8.293, 5.849], [5.795, 0.965, 9.881], [4.718, 6.263, 10.066], [9.048, 9.944, 5.667], [7.467, 2.858, 7.583], [7.696, 7.24, 11.874], [4.178, 3.854, 11.202], [6.193, 0.956, 11.433], [4.41, 3.12, 7.58], [1.981, 0.748, 6.081], [3.525, 2.322, 11.348], [0.613, 1.972, 9.83], [5.38, 9.002, 8.629], [9.511, 0.39, 18.81], [7.337, 3.072, 5.975], [9.196, 7.953, 7.521], [1.437, 8.235, 7.446], [0.906, 9.626, 11.373], [7.786, 2.853, 20.661], [-0.039, 9.692, 15.23], [2.432, -0.056, 23.946], [0.679, 6.343, 24.37], [3.47, 5.305, 17.467], [2.435, 9.191, 22.362], [2.413, 2.792, 18.797], [5.932, 9.198, 22.358], [9.431, -0.055, 23.944], [5.932, 6.671, 22.559], [9.397, 9.514, 20.277], [5.932, -0.052, 23.942], [7.77, 5.326, 20.507], [7.05, 8.096, 16.327], [5.932, 1.421, 22.552], [7.804, 1.582, 18.868], [7.683, 7.785, 22.842], [7.682, 3.903, 24.315], [5.932, 5.198, 23.947], [0.683, 2.53, 22.844], [4.183, 3.902, 24.318], [4.228, 0.094, 20.42], [7.695, 6.749, 19.109], [0.761, 1.424, 18.998], [6.04, 5.542, 18.699], [4.033, 5.292, 20.18], [4.677, 1.279, 12.048], [5.331, -0.397, 15.366], [0.682, 3.9, 24.315], [9.432, 6.666, 22.549], [0.666, 1.438, 16.891], [7.685, 6.345, 24.369], [7.52, 0.058, 20.265], [7.683, 2.535, 22.841], [2.432, 6.664, 22.556], [8.137, 5.223, 16.429], [4.181, 7.783, 22.846], [9.474, 4.167, 20.149], [7.682, 9.153, 24.317], [0.68, 9.15, 24.312], [5.93, 2.606, 18.932], [2.432, 1.414, 22.554], [2.457, 0.229, 18.644], [4.254, 8.01, 20.644], [4.18, 6.343, 24.374], [5.953, 4.133, 20.215], [9.433, 1.417, 22.554], [7.637, 8.028, 20.738], [4.161, 2.776, 20.701], [2.458, 4.059, 20.319], [4.181, 2.534, 22.844], [4.304, 6.799, 18.792], [5.445, 4.637, 15.432], [2.478, 9.374, 20.214], [2.432, 5.194, 23.947], [5.931, 3.949, 22.36], [4.181, 1.094, 24.37], [4.183, 9.152, 24.319], [4.113, 1.556, 18.888], [7.681, 1.095, 24.367], [9.43, 9.194, 22.359], [0.611, 8.075, 20.71], [5.874, 9.41, 20.266], [9.433, 3.943, 22.358], [0.682, 1.092, 24.373], [0.61, 2.785, 20.677], [0.522, 6.987, 18.974], [9.42, 5.656, 18.527], [9.432, 5.196, 23.941], [9.296, 6.869, 14.662], [0.683, 7.78, 22.841], [2.434, 3.942, 22.363], [4.114, 9.5, 13.276], [10.67, 4.626, 15.544], [9.417, 2.93, 18.563], [0.77, 0.031, 20.51], [9.313, 8.142, 18.82], [0.869, 5.29, 20.063], [5.648, 9.134, 16.78], [0.964, 3.907, 13.292], [5.13, 7.6, 13.873], [2.736, 4.014, 14.923], [8.269, 3.768, 13.901], [4.178, 2.46, 16.891], [8.931, 2.82, 15.959], [0.138, 1.915, 14.291], [7.581, 1.472, 16.956], [2.277, 2.474, 12.306], [2.427, 7.745, 18.906], [6.038, 8.034, 18.745], [2.612, 0.142, 14.89], [3.953, 4.095, 16.204], [5.538, -0.084, 18.2], [9.753, 6.028, 16.115], [0.516, 7.061, 16.932], [6.794, 6.402, 14.486], [4.265, 8.014, 16.93], [0.947, 0.593, 15.282]]}, "notes_on_the_results": {"known_limit": "Where our DFT code holds a lanthanide's 4f shell in the core, it uses pslibrary's PAW files with an added f projector. That projector was set by agreement with VASP, so a repeat in VASP isn't wholly independent. "}, "run_times": ["melt and quench of 2 cells with the learned potential PET-MAD, 64 runs (170 atoms): 2,576 to 5,684 s each on 4 vCPUs (AMD EPYC, Intel Xeon).", "r²SCAN relaxation in our DFT code, 128 runs (170 atoms): 158 to 1,750 s each on 16 vCPUs (AMD EPYC, Intel Xeon).", "HSE06 single point in our DFT code, 4 runs (170 atoms): 580 to 999 s each on 16 vCPUs (AMD EPYC, Intel Xeon)."]}